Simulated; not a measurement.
{"formula": "TaCo2", "space_group": "Fd-3m", "property": "dilute substitutional solute", "of": {"solute": "Al"}, "method": {"name": "r²SCAN supercell, relaxed in a fixed cell and corrected for its strain", "program": "dft", "known_error": "In pure non-magnetic metals, plain r²SCAN missed 22 measured heats of solution by 0.13 eV on average and up to 0.5, 32 changes of volume by 0.6 Å³ and up to 3.8, with transition metals' the worst, and 18 bindings with a vacancy by 0.07 eV and up to 0.2, and all three heats at saturation were 0.3 to 0.7 eV too high; no compound was checked; no magnet was checked in this functional."}, "notes": ["One atom of Al took the place of one of Ta or Co in a ferromagnetic supercell of 48 atoms that repeats every 9.6 Å, and the atoms were relaxed in the fixed cell. Each of two unlike sites was calculated.", "The values leave out spin–orbit coupling.", "The remaining notes are on the crystal's structure and ground state.", "A real form can lie above another if it is made at high pressure or temperature. DFT can also misrank two forms, as r²SCAN puts rutile above anatase, and hcp Co above bcc.", "r²SCAN puts the magnetic metals Cr, Fe and Co too low in energy beside many of their compounds, so one that has been made can seem unstable, most of all where that element is among its competing phases.", "r²SCAN can give a metal moments that are too large, or that the real one lacks, and can choose the wrong order."], "caution": "The crystal's structure or ground state is in some doubt; see the notes after the results.", "values": {"replaces": "Ta", "heat_of_solution_from_its_element_eV": -0.83, "chemical_potential_of_the_replaced_atom_for_that_heat_from_its_element_eV": -0.41, "heat_of_solution_at_saturation_eV": 0.76, "change_of_volume_Å3_per_solute_atom": -3.0}, "structure": {"origin_choice": 2, "cell": {"a": 6.754}, "sites": [["Ta", "8a", 0.125, 0.125, 0.125], ["Co", "16d", 0.5, 0.5, 0.5]], "relaxed_in": "r²SCAN", "starting_structure": "a measured one from the Crystallography Open Database"}, "ground_state": {"method": "r²SCAN", "program": "dft", "energy_above_hull_meV_per_atom": 34, "magnetic_order": "ferromagnetic"}, "notes_on_the_results": {"notes": ["Its heat of solution on Ta is −0.83 eV, counted from fcc Al (space group Fm-3m), so dissolving it gives off heat. By these energies the host lies above a mixture of other phases, and so can't grow in equilibrium. The conditions that those would set stand in for its growth, with a chemical potential, counted from the element at 0 K, of −0.41 eV for Ta. The heat would be −0.75 eV on Co. At saturation the heat on Ta is 0.76 eV, with chemical potentials, counted from the elements at 0 K, of −1.59 eV for Al and −0.41 eV for Ta, in equilibrium with solid TaCo from the Materials Project and solid Co₂TaAl from the Materials Project. The higher the heat at saturation, the less dissolves. The host lies 34 meV per atom above its competing phases of other formulas, and is taken as level with them for the chemical potentials, which is a convention: setting them by the host and some of those phases could move a heat by many times that much.", "With the Al on Ta, relaxing moves the nearest atoms: 12 Co by 0.02 Å inwards; 4 Ta by 0.02 Å inwards. The Al stays on the site, and as nearest neighbours has 12 Co at 2.78 Å and 4 Ta at 2.90 Å. By the cell's stress and the host's bulk modulus, each atom of Al would shrink the crystal by 3.0 Å³, or 23% of a mean atom's volume. The Al has next to no moment. It changes the crystal's net moment by −1.26 μB.", "On Co the Al would change the volume by +2.9 Å³, and has 6 Co at 2.41 Å and 6 Ta at 2.83 Å.", "No site between the atoms was calculated. Each cell was relaxed again after the Al had been pushed 0.3 Å off its place, so that no symmetry could hold it. That gained no more than 0.02 eV. A lower form may still have been missed. Zero-point motion and the entropy of vibrations are left out.", "The remaining notes are on the crystal's structure and ground state.", "Another structure of this formula, one built by analogy in space group I4/mmm, lies 12 meV per atom below the crystal."]}, "run_times": {"this_property": ["Choice of a supercell: 3 s on 16 vCPUs (AMD EPYC).", "r²SCAN single point (6 atoms, 12×12×12 k-mesh, spin-polarised): 16 s on 4 vCPUs (AMD EPYC).", "r²SCAN single point, 2 runs (6 atoms, 12×12×12 k-mesh, spin-polarised): 26 to 38 s each on 4 vCPUs (Intel Xeon).", "r²SCAN single point, 2 runs (48 atoms, 6×6×6 k-mesh, spin-polarised): 55 s to 3.4 min each on 16 vCPUs.", "r²SCAN relaxation in a fixed cell, 6 runs (48 atoms, 3×3×3 k-mesh, spin-polarised): from 23 s (4 steps) to 5.2 min (5 steps) on 16 vCPUs, summing to 13 min.", "Together these used 4.7 vCPU-hours.", "Its runs, timed or not, include those on the perfect crystal, but not any shared ones behind its elements' energies and its competing phases."]}}